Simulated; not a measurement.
{"material": "amorphous SiO₂/largely crystalline HfO₂ with an oxide layer of 75% Pa and 25% Nb", "family": "dipole layers between amorphous silica and largely crystalline hafnia", "design": {"dopant": "Nb", "codopant": "Pa", "share": 75}, "added_cations_1e14_per_cm2": {"Nb": 1.81, "Pa": 5.44}, "method": "Learned potentials made this structure. NEP89 quenched the two films, and PET-MAD relaxed them, and then, with every mass set to 25 u, melted the middle of the stack at 5000 K, held it at 3200 K for 4.5 ps, cooled it to 1400 K in 9 ps and then to 100 K, and relaxed it. r²SCAN at 500 eV (PAW, Γ point, dipole correction) then relaxed it for up to 12 steps, towards 0.12 eV/Å. Atoms tagged 0 stayed where the potentials put them, and those tagged 2 moved as one body. The undoped stacks' and crystalline oxides' values were calculated beforehand in the DFT code, with the same PAW files. A threshold shift is the vacuum step of a blank, which is the same stack with a layer of HfO₂, less this stack's.", "check_against_measurements": "This method missed its check: for six elements, differences between mean shifts were 0.32 V off, where 0.25 was allowed and predicting no change gives 0.44. That supports a large change's direction, and not its size. The other quantities are unchecked. No measured shift was compared for Nb. No measured shift was compared for Pa.", "limits": "There is no silicon channel, gate metal or fixed charge, and the layer was put at the interface by hand. The potentials have no explicit long-range electrostatics. PET-MAD's energies favour large dipoles more than r²SCAN's do, so it probably exaggerates differences between layers. The slab's free faces can set its gap. The melt's height is fixed by an assumed volume for each oxide, which the added thickness mostly repeats.", "note": "This is one small glass. Its step scatters from glass to glass by 0.6 to 1.2 V, depending on the layer, so only the mean of many is a prediction. A state's shares are as the DFT code divides it among the atoms, and another division would give other shares.", "zero_of_the_shifts": "The blank only adds HfO₂ to HfO₂, which should shift nothing, yet its vacuum step lies 0.26 ± 0.05 V from that of the stack with no layer, for an unknown cause. So the zero of these shifts is unsure by about that much, and those from the blank were mostly more negative than the measured ones. This layer's mean shift is negative from the blank and positive from the stack with no layer, so the calculation doesn't show which way it moves a threshold.", "threshold_shift_of_all_cells_V": {"mean": -0.155, "standard_error": 0.06, "cells": 128, "mean_from_the_stack_with_no_layer": 0.11}, "r2SCAN": {"vacuum_step_hafnia_less_silica_eV": -1.051, "slab_gap_eV": 3.073, "highest_filled_state_shares": {"Si": 0.0, "O": 0.95, "Hf": 0.04, "Pa": 0.0, "Nb": 0.0}, "lowest_empty_state_shares": {"Si": 0.0, "O": 0.12, "Hf": 0.01, "Pa": 0.86, "Nb": 0.01}, "threshold_shift_V": -0.79, "largest_force_left_eV_per_angstrom": 0.114, "dopants": {"Nb": {"effective_coordination_number": 4.0, "oxygen_bond_angstrom": 1.874, "share_of_its_oxygens_on_Si": 0.44, "share_of_its_oxygens_on_Hf": 0.0}, "Pa": {"effective_coordination_number": 5.71, "oxygen_bond_angstrom": 2.191, "share_of_its_oxygens_on_Si": 0.13, "share_of_its_oxygens_on_Hf": 0.61}}, "Si_O_Si_bridges": 43, "oxygens_on_one_Si": 10, "O_O_bonds": 0}, "structure_from_the_learned_potentials": {"cell_angstrom": [10.5, 10.5, 30.0], "elements": "Si O O O O Si Si O O O Si O Si O O Si Si O Si Si O O O O O O O Si O O Si O O O O O O O Si O Si Si O O Si O Si O O O O Si O O O O Si O O O Si O O Si O O Si O O Si Si Si O O O O Hf O O Hf Hf O O O O O Hf O O O O O Hf O O O Hf O O O O O O Hf O O Hf Hf Hf O O O O O Hf O O Hf Hf Hf O O Hf O O Hf O O O O Hf Hf O O Hf O Hf O Hf Hf O Hf Hf O O O O O O O O O Pa O O Pa Pa O Nb O O Pa Pa O Nb Pa O O O O O O", "tags": "1111101001001000110101010100110100111100100110101001001000011110010110111121112112111211121211222122111121221212211111122222212121221122221222221111111111111111111111111111", "positions_angstrom": [[1.634, 7.438, 12.953], [0.333, 6.854, 13.708], [4.579, 4.523, 11.345], [0.043, 9.4, 17.059], [6.222, 3.102, 9.902], [1.683, 9.349, 6.002], [9.319, 6.607, 9.675], [3.358, 4.165, 8.598], [4.925, 0.256, 5.759], [1.148, 10.383, 9.828], [9.61, 0.079, 6.186], [5.833, 0.377, 8.226], [4.877, 2.989, 10.835], [0.012, 7.313, 8.878], [5.95, 8.423, 5.43], [5.747, 9.278, 8.496], [7.643, 2.315, 10.029], [5.297, 2.03, 12.099], [7.364, 8.308, 6.274], [6.356, 0.804, 12.219], [2.105, 6.207, 7.845], [0.269, 4.166, 12.432], [8.967, 1.576, 6.008], [0.027, 9.597, 14.578], [4.511, 8.769, 7.551], [5.654, 8.831, 10.012], [7.072, 8.589, 7.857], [4.584, 9.181, 5.957], [8.659, 3.078, 11.058], [9.344, 1.07, 16.04], [1.116, 0.447, 8.307], [6.176, 0.074, 16.844], [8.209, 4.13, 6.698], [3.106, 8.949, 5.279], [2.357, 5.974, 12.603], [6.456, 6.225, 10.998], [5.562, 9.836, 12.343], [1.696, 0.473, 12.402], [8.014, 2.541, 6.93], [8.266, 6.064, 8.599], [7.703, 6.741, 11.897], [0.682, 6.831, 7.473], [0.907, 7.991, 6.395], [6.932, 7.97, 20.381], [4.697, 8.908, 11.312], [1.533, 2.036, 8.292], [9.612, 9.996, 15.825], [8.243, 2.182, 8.502], [1.772, 4.942, 10.365], [2.145, 10.183, 7.314], [6.48, 2.259, 6.522], [1.806, 9.874, 11.23], [10.131, 0.107, 7.744], [10.202, 5.732, 6.818], [3.351, 9.16, 17.014], [7.892, 6.78, 6.105], [8.597, 5.654, 7.049], [3.987, 2.076, 7.332], [8.492, 9.428, 5.866], [8.672, 7.512, 10.838], [1.803, 4.587, 11.95], [3.92, 6.406, 9.716], [7.304, 0.934, 10.887], [5.31, 1.259, 6.963], [0.48, 10.253, 5.308], [3.712, 2.186, 10.005], [3.064, 2.584, 8.53], [3.382, 9.669, 10.873], [4.507, 7.43, 11.946], [2.675, 5.5, 9.165], [4.848, 6.1, 11.019], [9.375, 4.414, 11.623], [5.116, 0.012, 19.182], [7.107, 2.723, 20.94], [1.783, 9.318, 22.908], [7.134, 0.535, 13.627], [3.345, 9.386, 19.43], [8.804, 5.483, 19.22], [8.782, 9.318, 22.906], [1.682, 9.064, 15.619], [0.053, 9.371, 19.227], [3.534, 8.992, 24.72], [4.739, 7.907, 18.837], [2.62, 3.28, 12.414], [1.719, 0.152, 19.113], [1.779, 1.345, 22.706], [0.115, 4.152, 19.324], [0.072, 5.438, 21.033], [3.505, 5.477, 21.045], [5.282, 4.066, 22.906], [7.037, 0.201, 21.004], [8.783, 4.07, 22.909], [5.143, 6.75, 20.612], [6.532, 2.696, 15.754], [3.532, 1.299, 24.66], [0.032, 6.551, 24.671], [3.534, 10.43, 23.19], [9.3, 3.926, 14.872], [7.033, 6.55, 24.666], [1.784, 4.069, 22.905], [10.459, 7.988, 20.78], [3.471, 8.009, 20.942], [3.468, 0.212, 21.068], [5.365, 1.503, 20.59], [0.035, 3.74, 24.719], [8.728, 0.063, 18.973], [5.282, 7.845, 24.296], [0.032, 10.432, 23.191], [7.057, 4.132, 19.48], [7.031, 3.74, 24.721], [10.468, 0.16, 20.98], [0.032, 8.993, 24.719], [8.78, 1.346, 22.709], [3.593, 2.675, 20.543], [1.782, 6.751, 20.587], [2.532, 8.372, 13.93], [6.649, 7.602, 17.248], [8.753, 1.456, 20.556], [8.754, 6.91, 20.651], [8.782, 7.846, 24.297], [8.784, 6.597, 22.712], [3.534, 6.549, 24.668], [5.282, 2.594, 24.296], [5.28, 1.345, 22.71], [0.032, 1.299, 24.662], [1.752, 1.566, 20.551], [7.031, 8.991, 24.72], [3.808, 2.424, 17.112], [5.28, 6.593, 22.712], [1.768, 3.721, 15.003], [8.783, 2.594, 24.295], [1.782, 7.847, 24.3], [5.642, 2.73, 18.908], [7.038, 5.5, 21.096], [0.033, 5.184, 23.197], [5.284, 9.316, 22.904], [3.534, 5.183, 23.195], [7.033, 1.298, 24.667], [8.272, 6.479, 17.422], [7.033, 5.182, 23.194], [1.781, 6.597, 22.715], [1.783, 2.594, 24.292], [7.034, 10.432, 23.193], [3.532, 3.74, 24.72], [9.453, 6.661, 15.936], [4.379, 1.275, 14.537], [1.997, 7.002, 16.142], [8.16, 9.232, 15.62], [8.717, 2.84, 18.889], [4.045, 5.309, 16.917], [1.742, 8.114, 19.034], [10.3, 4.305, 17.248], [4.134, 7.266, 16.743], [9.83, 5.247, 10.335], [10.487, 2.686, 20.762], [2.263, 1.854, 13.996], [6.863, 9.347, 18.637], [1.668, 2.852, 18.89], [5.168, 1.558, 16.18], [1.28, 8.37, 11.643], [7.379, 4.669, 17.333], [0.459, 5.352, 15.298], [3.602, 3.933, 18.733], [8.383, 5.382, 12.479], [6.855, 9.17, 14.26], [8.575, 2.988, 16.529], [1.798, 5.383, 19.036], [8.905, 7.978, 18.724], [5.391, 8.471, 14.966], [7.4, 7.796, 13.086], [5.353, 5.291, 19.205], [2.012, 0.587, 15.506]]}, "structure_after_r2SCAN": {"cell_angstrom": [10.5, 10.5, 30.0], "elements": "Si O O O O Si Si O O O Si O Si O O Si Si O Si Si O O O O O O O Si O O Si O O O O O O O Si O Si Si O O Si O Si O O O O Si O O O O Si O O O Si O O Si O O Si O O Si Si Si O O O O Hf O O Hf Hf O O O O O Hf O O O O O Hf O O O Hf O O O O O O Hf O O Hf Hf Hf O O O O O Hf O O Hf Hf Hf O O Hf O O Hf O O O O Hf Hf O O Hf O Hf O Hf Hf O Hf Hf O O O O O O O O O Pa O O Pa Pa O Nb O O Pa Pa O Nb Pa O O O O O O", "tags": "1111101001001000110101010100110100111100100110101001001000011110010110111121112112111211121211222122111121221212211111122222212121221122221222221111111111111111111111111111", "positions_angstrom": [[1.309, 7.506, 12.983], [-0.048, 6.912, 13.622], [4.557, 4.54, 11.348], [-0.642, 9.453, 17.028], [6.188, 3.099, 9.894], [1.683, 9.349, 6.002], [9.311, 6.62, 9.676], [3.358, 4.165, 8.598], [4.925, 0.256, 5.759], [1.105, 10.416, 9.828], [9.61, 0.079, 6.186], [5.833, 0.377, 8.226], [4.852, 3.004, 10.845], [0.012, 7.313, 8.878], [5.95, 8.423, 5.43], [5.747, 9.278, 8.496], [7.598, 2.29, 10.007], [5.261, 2.054, 12.116], [7.364, 8.308, 6.274], [6.294, 0.809, 12.2], [2.105, 6.207, 7.845], [0.185, 4.134, 12.392], [8.967, 1.576, 6.008], [-0.697, 9.645, 14.549], [4.511, 8.769, 7.551], [5.54, 8.844, 10.001], [7.072, 8.589, 7.857], [4.584, 9.181, 5.957], [8.629, 3.043, 11.019], [8.672, 1.14, 16.063], [1.116, 0.447, 8.307], [5.55, 0.147, 16.984], [8.209, 4.13, 6.698], [3.106, 8.949, 5.279], [2.117, 6.087, 12.679], [6.42, 6.264, 10.914], [5.47, 9.841, 12.289], [1.483, 0.581, 12.407], [8.014, 2.541, 6.93], [8.266, 6.064, 8.599], [7.641, 6.737, 11.872], [0.682, 6.831, 7.473], [0.907, 7.991, 6.395], [6.088, 7.937, 20.34], [4.576, 8.893, 11.291], [1.533, 2.036, 8.292], [8.925, 10.074, 15.822], [8.243, 2.182, 8.502], [1.805, 4.974, 10.412], [2.145, 10.183, 7.314], [6.48, 2.259, 6.522], [1.661, 9.943, 11.279], [10.131, 0.107, 7.744], [10.202, 5.732, 6.818], [2.637, 9.231, 16.933], [7.892, 6.78, 6.105], [8.597, 5.654, 7.049], [3.987, 2.076, 7.332], [8.492, 9.428, 5.866], [8.652, 7.507, 10.85], [1.716, 4.664, 12.008], [3.924, 6.414, 9.673], [7.241, 0.914, 10.865], [5.31, 1.259, 6.963], [0.48, 10.253, 5.308], [3.684, 2.196, 10.02], [3.064, 2.584, 8.53], [3.243, 9.672, 10.985], [4.429, 7.41, 11.931], [2.675, 5.5, 9.165], [4.827, 6.109, 10.984], [9.308, 4.396, 11.564], [4.258, 0.0, 19.106], [6.255, 2.709, 20.755], [0.924, 9.305, 22.784], [6.992, 0.521, 13.629], [2.516, 9.37, 19.315], [7.977, 5.503, 19.088], [7.922, 9.305, 22.782], [0.97, 9.149, 15.583], [-0.767, 9.384, 19.169], [2.674, 8.979, 24.597], [3.931, 7.881, 18.704], [2.569, 3.416, 12.581], [0.902, 0.163, 19.013], [0.919, 1.332, 22.582], [-0.726, 4.164, 19.236], [-0.788, 5.434, 20.918], [2.656, 5.447, 20.895], [4.423, 4.053, 22.782], [6.195, 0.173, 20.829], [7.924, 4.057, 22.786], [4.3, 6.72, 20.49], [5.859, 2.709, 15.761], [2.672, 1.286, 24.537], [-0.828, 6.538, 24.547], [2.674, 10.418, 23.066], [8.753, 3.998, 14.775], [6.173, 6.537, 24.542], [0.924, 4.057, 22.781], [9.612, 7.979, 20.695], [2.651, 7.989, 20.824], [2.61, 0.209, 20.958], [4.51, 1.506, 20.459], [-0.825, 3.727, 24.596], [7.938, 0.078, 18.902], [4.422, 7.832, 24.172], [-0.828, 10.42, 23.067], [6.231, 4.129, 19.302], [6.171, 3.727, 24.598], [9.646, 0.17, 20.883], [-0.828, 8.98, 24.596], [7.92, 1.333, 22.586], [2.782, 2.668, 20.381], [0.938, 6.76, 20.478], [2.111, 8.434, 14.054], [5.852, 7.596, 17.159], [7.938, 1.479, 20.436], [7.918, 6.888, 20.551], [7.922, 7.833, 24.173], [7.924, 6.584, 22.588], [2.674, 6.537, 24.544], [4.422, 2.581, 24.172], [4.42, 1.332, 22.586], [-0.828, 1.287, 24.539], [0.932, 1.569, 20.442], [6.171, 8.978, 24.597], [2.962, 2.59, 16.901], [4.42, 6.58, 22.589], [1.144, 3.845, 14.975], [7.923, 2.582, 24.172], [0.922, 7.834, 24.176], [4.812, 2.682, 18.676], [6.212, 5.455, 20.956], [-0.827, 5.172, 23.073], [4.424, 9.303, 22.78], [2.674, 5.17, 23.071], [6.173, 1.286, 24.543], [7.514, 6.537, 17.28], [6.173, 5.169, 23.071], [0.921, 6.584, 22.592], [0.923, 2.582, 24.168], [6.174, 10.42, 23.069], [2.672, 3.728, 24.596], [8.78, 6.725, 15.839], [3.856, 1.211, 14.699], [1.298, 7.09, 16.114], [7.496, 9.265, 15.728], [7.933, 2.871, 18.73], [3.272, 5.458, 16.868], [0.895, 8.127, 18.953], [9.54, 4.404, 17.154], [3.511, 7.373, 16.537], [9.832, 5.248, 10.315], [9.641, 2.69, 20.661], [1.876, 2.004, 14.053], [6.079, 9.369, 18.671], [0.839, 2.878, 18.805], [4.519, 1.63, 16.363], [1.071, 8.461, 11.674], [6.636, 4.726, 17.173], [-0.154, 5.458, 15.274], [2.742, 3.977, 18.605], [8.286, 5.34, 12.402], [6.486, 9.123, 14.14], [7.912, 3.084, 16.383], [0.956, 5.39, 18.934], [8.052, 8.017, 18.642], [4.962, 8.521, 14.782], [7.208, 7.707, 13.088], [4.516, 5.234, 19.107], [1.29, 0.681, 15.392]]}, "run_times": ["melt and quench of 2 cells with the learned potential PET-MAD, 64 runs (172 atoms): 2,257 to 5,533 s each on 4 vCPUs (AMD EPYC, Intel Xeon).", "r²SCAN relaxation, 128 runs (172 atoms): 308 to 2,374 s each on 16 vCPUs (AMD EPYC, Intel Xeon).", "HSE06 single point, 4 runs (172 atoms): 555 to 691 s each on 16 vCPUs (AMD EPYC)."]}